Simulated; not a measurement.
{"formula": "Mo2BC", "space_group": "Cmcm", "property": "sound speeds, the Debye temperature, and rough estimates of the thermal conductivity", "method": {"name": "Christoffel's equation for sound, starting from the crystal as relaxed in LDA", "program": "dft", "run_in": "LDA", "by_quantity": ["Debye temperature, longitudinal speed of sound, transverse speed of sound: LDA, from the elastic constants"], "in_general": "The elastic constants, from strained cells in the ground state's own method, give the speeds and the Debye temperature. Cahill's model gives the conductivity of a glass, and Slack's formula a rough one for the crystal, with no scattering calculated and the anharmonicity guessed from Poisson's ratio. In our test on 51 measured crystals, with r²SCAN's elastic constants, Slack's was typically off by a factor of 2.6, either way. The ground state's own program gives the stresses. Our own scripts fit the elastic constants to them, and apply the published formulas."}, "values": {"longitudinal_sound_speed_of_a_polycrystal_in_km/s": 8.4, "shear_sound_speed_of_a_polycrystal_in_km/s": 4.81, "Debye_mean_of_the_sound_speeds_in_km/s": 5.33, "highest_sound_speed_in_any_direction_in_km/s": 8.96, "lowest_sound_speed_in_any_direction_in_km/s": 4.44, "acoustic_impedance_of_a_polycrystal_in_MRayl": 74.7, "Debye_temperature_from_the_elastic_constants_in_K": 736, "least_lattice_thermal_conductivity_at_300_K_by_Cahill's_model_in_W/(m_K)": 1.54, "lattice_thermal_conductivity_at_300_K_by_Slack's_formula_in_W/(m_K)": null}, "structure": {"cell": {"a": 3.062, "b": 17.273, "c": 3.029}, "sites": [["Mo", "4c", 0, 0.0721, 0.25], ["Mo", "4c", 0, 0.3146, 0.25], ["B", "4c", 0, 0.472, 0.25], ["C", "4c", 0, 0.1915, 0.25]], "relaxed_in": "LDA", "starting_structure": "a calculated one from the Materials Project"}, "notes_on_the_results": {"notes": ["Sound, from the elastic constants by the DFT code's LDA: in a polycrystal 8.40 km/s lengthwise and 4.81 in shear, from a bulk modulus of 353 GPa, a shear modulus of 206 GPa and a density of 8.90 g/cm³. Its acoustic impedance is 74.7 MRayl.", "The three waves' speeds in km/s are 8.08, 5.73 and 4.66 along a; 8.28, 4.66 and 4.59 along b; 8.33, 5.73 and 4.59 along c. Over all directions they range from 4.44 to 8.96.", "Debye temperature: 736 K, from a mean speed of 5.33 km/s, which is over the single crystal's directions and weights the slowest waves most.", "Cahill's model gives 1.54 W/(m K) at 300 K for the conductivity that its lattice would have as a glass, which is roughly the least that it could have.", "In LDA it is a metal, whose electrons carry and scatter heat, so Slack's estimate is left out."]}, "run_times": {"this_calculation": ["LDA relaxation in a fixed cell for the elastic constants, 6 runs (8 atoms, 22×22×22 k-mesh): from 68 s (4 steps) to 2.0 min (5 steps) on 16 vCPUs, summing to 9.7 min."]}}